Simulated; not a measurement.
{"formula": "Zn2P2O7", "space_group": "C2/m", "property": "orbital make-up of the electronic states", "method": {"name": "r²SCAN, with Löwdin's projections of the states", "program": "our DFT code", "known_error": "In our tests on 61 crystals, our DFT code and VASP agreed within 0.05 eV on a centre and 1 point on a share nine times in ten, but another choice of orbitals often changes a share by 10 to 60% of itself, and typically moves a centre by 0.1 eV, or by 0.3 for an early metal's d and 0.7 for a metal's p."}, "notes": ["Our DFT code projects the states on free atoms' orbitals, made orthogonal by Löwdin's method, and our own script averages over energy, so counts and shares are approximate.", "A shell's centre is the mean energy of the middle 80% of its filled states, over all its element's atoms, and its marks are the means around their 10% and 90% points. Its count includes its share of the bonds, so a formally empty shell has one too.", "In our tests against measurement (in arXiv:1505.05245 and arXiv:2007.11150), r²SCAN put the d states of Zn and Cd 1.6 to 3.2 eV too high.", "Energies are from the valence-band top, and states are counted down to −12 eV, or −17 for Zn 3d. A shell may have gaps between its marks, so its centre is a mean and needn't be a level. Weight in a distant band can pull a mark far out, and the centre too.", "The shares of the highest filled and the lowest empty state are means over any states that are degenerate with them. Those within 0.3 eV can differ, since a flatter band nearby can outweigh that state.", "The remaining notes are on the crystal's structure and ground state.", "A real form can lie above another if it is made at high pressure or temperature. DFT can also misrank two forms, as r²SCAN puts rutile above anatase, and hcp Co above bcc.", "The gap in r²SCAN is typically 20 to 30% too narrow, by our tests."], "caution": "Some of these results are doubtful; see the notes after them.", "values": {"filled_shells": {"Zn 3d": {"electrons_per_atom": 10.0, "centre_eV": -4.12, "lower_mark_eV": -5.5, "upper_mark_eV": -2.3}, "P 3p": {"electrons_per_atom": 1.1, "centre_eV": -5.97, "lower_mark_eV": -10.2, "upper_mark_eV": -2.5}, "O 2p": {"electrons_per_atom": 5.1, "centre_eV": -3.44, "lower_mark_eV": -7.4, "upper_mark_eV": -0.8}}, "shares_within_0.3_eV_of_the_valence_band_top_percent": {"O 2p": 80, "Zn 3d": 18, "the rest": 1}, "shares_within_0.3_eV_of_the_conduction_band_bottom_percent": {"O 2p": 2, "the rest": 97}, "shares_of_the_highest_filled_state_percent": {"O 2p": 80, "Zn 3d": 19, "the rest": 1}, "shares_of_the_lowest_empty_state_percent": {"the rest": 99}}, "structure": {"cell": {"a": 6.563, "b": 8.263, "c": 4.513, "beta": 104.86}, "sites": [["Zn", "4g", 0, 0.3094, 0], ["P", "4i", 0.2157, 0, 0.4071], ["O", "2c", 0, 0, 0.5], ["O", "4i", 0.382, 0, 0.7136], ["O", "8j", 0.2224, 0.153, 0.222]], "relaxed_in": "r²SCAN", "starting_structure": "a calculated one from the Materials Project"}, "ground_state": {"method": "r²SCAN", "program": "our DFT code", "energy_above_hull_meV_per_atom": 10, "magnetic_order": "none"}, "notes_on_the_results": {"notes": ["What a shell has below the lowest energy that is counted, as in the 2s bands of N, O and F, is left out, so its count can be short. That limit may run through a band here, so the marks and centres of P 3p may depend on it.", "The rest of the states lies in shells that aren't named, such as most elements' outer s, or in no orbital, as between the atoms. At the conduction-band bottom it is so large that the named shells are a poor description. Most metals' empty p shells aren't projected on, so their neighbours' counts and shares take in part of that weight.", "The remaining notes are on the crystal's structure and ground state.", "The crystal lies 10 meV per atom above another structure of this formula, one from the Materials Project in space group Pbcm."]}, "run_times": {"this_property": ["Our DFT code, r²SCAN single point with density of states (11 atoms, 150 k-points, 1,573-point k-mesh for the density of states): 18 s on 16 vCPUs (AMD EPYC)."]}}